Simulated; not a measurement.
{"formula": "Cu2InGaSe4", "space_group": "I-42m", "property": "Raman spectrum", "method": {"name": "harmonic modes at Γ, from force constants, Born charges and Raman tensors by perturbation theory in r²SCAN, with Placzek's formula for a powder's areas at 532 nm and 300 K, off resonance", "program": "The DFT code, with our own scripts for the modes, their symmetries and their areas", "known_error": "In our tests on 40 insulators, half of 110 measured Raman lines were met within 1.4%, and nine in ten within 7%."}, "notes": ["Strongest means of largest area. Widths aren't calculated, and a narrow line may stand taller.", "Only a few kinds of bond are examined in naming a mode's motion, so it may also stretch others.", "Copper's filled 3d levels lie too high in r²SCAN, which often makes the gap far too narrow, so the electrons' response may be several times too large.", "Stability away from Γ wasn't calculated.", "The remaining notes are on the crystal's structure and ground state.", "r²SCAN puts Cu's and Ag's filled d levels too high, so such a compound's gap is typically 0.6 to 1.1 eV too narrow, and can close."], "caution": "Some of these results are doubtful; see the notes after them.", "structure": {"cell": {"a": 5.708, "c": 11.356}, "sites": [["Cu", "4d", 0, 0.5, 0.25], ["In", "2a", 0, 0, 0], ["Ga", "2b", 0, 0, 0.5], ["Se", "8i", 0.2359, 0.2359, 0.3658]], "relaxed_in": "r²SCAN", "starting_structure": "a calculated one from the Alexandria database"}, "values": {"lines_allowed_by_symmetry": 14, "strongest_line_cm-1": null, "strongest_line_percent_of_area": null, "strongest_line_efficiency_1e-9_per_cm_per_sr": null, "total_efficiency_1e-9_per_cm_per_sr": null, "lines": [{"frequency_cm-1": 57, "symmetry": "E", "area_percent_of_strongest": null, "kinetic_energy_and_motion": "Se 35%, Cu 33%, In 27%"}, {"frequency_cm-1": 66, "symmetry": "B1", "area_percent_of_strongest": null, "kinetic_energy_and_motion": "Cu 76%, Se 24%"}, {"frequency_cm-1": 77, "symmetry": "B2", "area_percent_of_strongest": null, "kinetic_energy_and_motion": "In 45%, Se 30%, Ga 24%"}, {"frequency_cm-1": 90, "symmetry": "E", "area_percent_of_strongest": null, "kinetic_energy_and_motion": "Cu 40%, Se 34%, Ga 18%"}, {"frequency_cm-1": 142, "symmetry": "B2", "area_percent_of_strongest": null, "kinetic_energy_and_motion": "Cu 78%; stretches Cu–Se"}, {"frequency_cm-1": 153, "symmetry": "E", "area_percent_of_strongest": null, "kinetic_energy_and_motion": "Cu 59%, In 16%; stretches Cu–Se"}, {"frequency_cm-1": 182, "symmetry": "A1", "area_percent_of_strongest": null, "kinetic_energy_and_motion": "Se 100%"}, {"frequency_cm-1": 183, "symmetry": "E", "area_percent_of_strongest": null, "kinetic_energy_and_motion": "Se 53%, Cu 43%; stretches Cu–Se"}, {"frequency_cm-1": 191, "symmetry": "A1", "area_percent_of_strongest": null, "kinetic_energy_and_motion": "Se 100%"}, {"frequency_cm-1": 200, "symmetry": "B1", "area_percent_of_strongest": null, "kinetic_energy_and_motion": "Se 76%, Cu 24%; stretches Cu–Se"}, {"frequency_cm-1": 202, "symmetry": "E", "area_percent_of_strongest": null, "kinetic_energy_and_motion": "Se 66%, In 30%"}, {"frequency_cm-1": 217, "symmetry": "B2", "area_percent_of_strongest": null, "kinetic_energy_and_motion": "Se 64%, In 34%"}, {"frequency_cm-1": 225, "symmetry": "E", "area_percent_of_strongest": null, "kinetic_energy_and_motion": "Se 50%, Ga 49%; stretches Ga–Se"}, {"frequency_cm-1": 251, "symmetry": "B2", "area_percent_of_strongest": null, "kinetic_energy_and_motion": "Ga 58%, Se 41%; stretches Ga–Se"}], "optical_modes_by_where_symmetry_allows_them": {"Raman": "2A1 + 2B1", "Raman and infrared": "4B2 + 6E", "neither Raman nor infrared": "A2"}, "mean_electronic_permittivity": null}, "ground_state": {"method": "r²SCAN", "program": "dft", "energy_above_hull_meV_per_atom": 5, "magnetic_order": "none"}, "notes_on_the_results": {"notes": ["In r²SCAN the crystal has almost no gap, so any laser would be in resonance.", "In r²SCAN the least direct gap is only 0.11 eV, under our limit of 0.3 eV, below which the response to a field may not be converged.", "In r²SCAN the least direct gap is only 0.11 eV, under our limit of 0.7 eV, below which a response of third order depends strongly on the gap, and may not be converged. So the lines' areas, the permittivity and any longitudinal frequency are unsettled, and nothing that rests on them counts as a value.", "By the unsettled areas, the line of largest area, at 191 cm⁻¹ and of symmetry A1, has an efficiency of 92392 × 10⁻⁹ per cm and steradian, and 46% of the area of all the transverse lines. Together, they have 200365 × 10⁻⁹ per cm and steradian.", "In the vibration at 191 cm⁻¹, with the largest move of an atom taken as 0.1 Å, the first-order changes of length include +0.05 Å for Cu–Se (2.41 Å long), −0.09 Å for Ga–Se (2.44 Å long) and −0.03 Å for In–Se (2.62 Å long).", "With a least direct gap of only 0.11 eV in r²SCAN, the Raman strengths are rough, and in our test a gap of 1.2 eV gave ZnO the wrong strongest line. They grow fast as a gap narrows, so any error in the gap shows in them, and a laser of 2.33 eV that is near the real gap, or above it, gives other strengths, by resonance.", "Polar modes are given at their transverse frequencies, with only the Raman area that is scattered within about 15 cm⁻¹ of those. Their longitudinal and oblique waves scatter at other frequencies, up to 259 cm⁻¹, and are left out of the lines, the total and the shares."]}, "run_times": {"this_property": ["r²SCAN DFPT Γ-point phonons with their ground state, 2 runs (8 atoms): 41 s (200 k-points) and 1.9 min (864 k-points) on 16 vCPUs (AMD EPYC).", "r²SCAN DFPT Γ-point phonons, permittivity and Born charges with their ground state (8 atoms, 200 k-points, 13×13×13 k-mesh for the density and further k-points of its own for the field's response): 2.2 min on 16 vCPUs (AMD EPYC).", "r²SCAN DFPT Raman tensors and χ⁽²⁾ with their ground state (8 atoms, 4×4×4 k-mesh, 13×13×13 k-mesh for the density and further k-points of its own for the field's response): 12 min on 16 vCPUs (AMD EPYC).", "Together these used 4.5 vCPU-hours."]}}